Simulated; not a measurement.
{"formula": "Fr2YbBr4", "space_group": "I4/mmm", "property": "refractive index and optical absorption", "method": {"name": "r²SCAN+rVV10 by independent particles, moved to HSE06's gap, without excitons, local fields, phonons or spin–orbit coupling", "program": "dft", "known_error": "We have no test on compounds of ytterbium, and in our tests on 54 other crystals with direct gaps over 1.2 eV, it missed the refractive index measured below the gap by 3% on average."}, "notes": ["The onsets share the error of HSE06's gap. In our tests on two compounds of divalent ytterbium, HSE06's gap without spin–orbit coupling was 0.3 and 0.85 eV narrower than the measured one.", "HSE06 puts ytterbium's filled 4f levels too high, so a gap that starts from them is too narrow, and far too narrow with the coupling.", "The remaining notes are on the crystal's structure and ground state.", "Nearly all the compounds of Fr from which the hull is built are copies of like elements' compounds, so a missing competing phase is likelier than usual.", "r²SCAN binds trivalent Yb too weakly, by about 0.6 eV for each Yb atom beyond its usual error, and divalent YbCl₂ by 0.4, in our tests against measurement.", "r²SCAN puts ytterbium's filled 4f states too high, so the real gap may be much wider than r²SCAN's.", "With spin–orbit coupling a gap in r²SCAN+rVV10 is usually too narrow, so it needn't be nearer the real one than the gap without."], "caution": "Some of these results are doubtful; see the notes after them.", "structure": {"cell": {"a": 5.631, "c": 18.203}, "sites": [["Fr", "4e", 0, 0, 0.3576], ["Yb", "2a", 0, 0, 0], ["Br", "4c", 0, 0.5, 0], ["Br", "4e", 0, 0, 0.158]], "relaxed_in": "r²SCAN+rVV10", "starting_structure": "a guess, made by putting other elements into another crystal's structure, with its cell estimated from like compounds, by learned potentials and a fit to DFT's volumes"}, "values": {"refractive_index_at_long_wavelengths": 1.7, "electronic_permittivity": 2.88, "refractive_index_at_589_nm": 1.74, "refractive_index_at_589_nm_by_polarisation": {"across c": 1.74, "along c": 1.72}, "birefringence_at_long_wavelengths": 0.011, "birefringence_at_589_nm": 0.016, "abbe_number": null, "onset_of_direct_absorption_at_1_per_μm_eV": 3.34, "onset_above_band_gap_eV": 0.77, "onset_of_direct_absorption_at_10_per_μm_eV": 4.13, "direct_absorption_at_589_nm_per_μm": 0, "efficiency_of_an_ideal_solar_cell_0.5_μm_thick_by_direct_absorption_percent": 5.6}, "ground_state": {"method": "r²SCAN+rVV10", "program": "dft", "energy_above_hull_meV_per_atom": 9, "magnetic_order": "none"}, "notes_on_the_results": {"notes": ["The shift to HSE06's gap, of 2.16 eV, is probably set by d or f levels. It would then be false for the other transitions, and this spectrum far from the real one.", "Every transition is moved up by 2.16 eV, which makes the least direct gap 2.57 eV, as in HSE06. That is also its band gap.", "The transition across r²SCAN+rVV10's least direct gap, at Γ, is weak: its Kane energy 2|p|²/m is 0.04 eV, as a mean over polarisations (0.04 across c and 0.05 along c). That is summed over the 3 transitions within about 0.03 eV of the lowest. No transition at that point up to 3.0 eV higher has a mean Kane energy of 1 eV.", "Direct absorption that is under 1 per μm, but can still matter in a thick piece, begins at the least direct gap of 2.57 eV.", "Some polarisation reaches 1 per μm at 3.34 eV, and at 3.67 eV all of them do, a spread of 0.33 eV. By axis, it is first reached at 3.34 eV across c and 3.67 eV along c.", "Up to 10 eV, the mean ε₂, smoothed by 0.1 eV, has peaks of 1.0 at 4.2 eV, 3.7 at 8.7 eV and 3.9 at 9.8 eV.", "The mean index rises by 0.0471 from 656 to 486 nm, for an Abbe number of 15.6, which doesn't count, since the crystal absorbs at or near those wavelengths.", "Sunlight (AM1.5G) offers 5.4 mA/cm² above the band gap of 2.57 eV, of which a film 500 nm thick on a mirror, with no reflection at its front, absorbs 2.7. With only the radiative loss of a perfect absorber with that gap, a film's efficiency would be 5.6%. That is as uncertain as the absorption near the edge.", "The shift exceeds the gap that it corrects, so the strength of the absorption near the edge is uncertain. r²SCAN+rVV10 misplaces the f levels of Yb, so the transitions from or to them are unreliable.", "Spin–orbit coupling, which is left out, narrows the least direct gap by 0.63 eV, and may move the onsets by as much. The absorption at 589 nm could then be much stronger. A solar cell's efficiency could be far from this one.", "The remaining notes are on the crystal's structure and ground state.", "Spin–orbit coupling takes the ground state's density of states at the Fermi level from 0.00 to 1.08 per eV per atom."]}, "run_times": {"this_property": ["HSE06 single point with band energies (7 atoms, 75 k-points, bands at 4 k-points): 3.7 min on 16 vCPUs (AMD EPYC).", "r²SCAN+rVV10 single point with independent-particle optics, 2 runs (7 atoms, 147 k-points): 54 s (1 k-point for the optics, 16 empty bands) and 4.1 min (54 empty bands, k·p interpolation between the k-points) on 4 vCPUs (Intel Xeon).", "Together these used 79 vCPU-minutes."]}}